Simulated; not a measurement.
{"formula": "Rb2LiTiBr6", "space_group": "C2/m", "property": "relaxed structure and formation energy", "method": {"name": "r²SCAN+U+rVV10 (U = 1.4 eV on Ti)", "program": "dft", "known_error": "On oxides and halides with a U in our tests, it missed measured formation enthalpies by 0.03 eV per atom and volumes by 2% on average. Its competing phases and elements may have used any of our builds. Put on one zero, their energies agreed within 0.13 meV per atom in nine of ten, but about one magnetic run in fifty ended in another state."}, "notes": ["A learned potential took the relaxation's first steps, and DFT finished it. No distortion of lower symmetry was looked for, except any that an order of spins or orbitals brings, so the crystal may be unstable against one.", "The hull is built from a list of measured and predicted phases of these elements, in the same method. Most of those were relaxed by a learned potential and then loosely by DFT, which in a few left the potential's cell as it was.", "The energies of the metals with a U, and of O₂, F₂ and Cl₂, each have a shift that is fitted to measured formation enthalpies.", "A label such as Br1 counts that element's sites, in the structure's order.", "The formation energy is relative to bcc Rb, bcc Li, Ti's fitted energy and solid Br₂.", "Our list of phases has no other structure of this formula, so none was compared.", "In our tests on five chlorides and bromides, the gap in r²SCAN with a U was up to 1.5 eV too narrow.", "r²SCAN+U+rVV10 can choose the wrong magnetic order, or give one to a crystal that really has none.", "A U can give moments to a compound with one d electron that really has none, as it does the metal SrVO₃, and VO₂, whose ions really pair.", "With a U, an order of the d orbitals can distort a crystal far more than it really does."], "caution": "Some of these results are doubtful; see the notes after them.", "structure": {"cell": {"a": 12.777, "b": 7.374, "c": 6.306, "beta": 92.61}, "sites": [["Rb", "4i", 0.3302, 0, 0.2594], ["Li", "2a", 0, 0, 0], ["Ti", "2c", 0, 0, 0.5], ["Br", "4i", 0.1657, 0, 0.7586], ["Br", "8j", 0.082, 0.2478, 0.2703]], "relaxed_in": "r²SCAN+U+rVV10 (U = 1.4 eV on Ti)", "before_relaxation": {"source": "a calculated one, made by putting other elements into a structure from the Materials Project or the Crystallography Open Database and relaxing it with the learned potential PET-OMat", "space_group": "P-3m1", "cell": {"a": 7.6, "c": 6.495}, "sites": [["Rb", "2d", "1/3", "2/3", 0.2805], ["Li", "1a", 0, 0, 0], ["Ti", "1b", 0, 0, 0.5], ["Br", "6i", 0.1601, 0.8399, 0.7356]]}}, "values": {"formation_energy_eV_per_atom": -1.761, "energy_above_hull_meV_per_atom": 0, "band_gap_eV": 1.51, "gap_is_direct": true, "least_direct_gap_eV": 1.51, "density_g_per_cm3": 3.95, "volume_Å3_per_atom": 29.67, "magnetic_order": "ferromagnetic", "kind_of_order_is_decided_in_this_method": false, "net_moment_μB_per_formula_unit": 1.0, "dimensions_of_bonding": 3, "is_polar": false, "nearest_neighbours_Å": {"Ti–Br": 2.58, "Li–Br": 2.66, "Rb–Br": 3.63}, "neighbours": {"Rb": "12 Br at 3.63 to 4.03 Å [RbBr₁₂ anticuboctahedron]", "Li": "6 Br (2 at 2.66 and 4 at 2.68 Å) [LiBr₆ octahedron, angles 86 to 94°]", "Ti": "6 Br (4 at 2.58 and 2 at 2.61 Å) [TiBr₆ octahedron]", "Br1": "1 Ti at 2.61 Å, 1 Li at 2.66 Å and 4 Rb (2 at 3.69, 1 at 3.71 and 1 at 3.86 Å)", "Br2": "1 Ti at 2.58 Å, 1 Li at 2.68 Å and 4 Rb at 3.63 to 4.03 Å"}, "shortest_distances_of_other_pairs_Å": {"Li–Ti": 3.15}, "lowest_mixture_of_other_formulas": [{"formula": "Rb3Ti2Br9", "space_group": "Cmc2_1", "share_of_atoms": 0.7, "formation_energy_eV_per_atom": -1.718, "structure_is_by_analogy": true}, {"formula": "LiBr", "space_group": "Fm-3m", "share_of_atoms": 0.15, "formation_energy_eV_per_atom": -1.736, "structure_is_from": "the Materials Project"}, {"formula": "Rb2LiBr3", "space_group": "Pnma", "share_of_atoms": 0.15, "formation_energy_eV_per_atom": -1.908, "structure_is_from": "Alexandria"}], "energy_above_that_mixture_meV_per_atom": -12}, "notes_on_the_results": {"notes": ["Another state ties with parallel spins, which are shown by convention.", "The lowest orders that were compared lie within 1 meV per magnetic atom of each other, so in this method the crystal would order only below about 10 K, if at all, unless other pairs of spins couple more strongly.", "The crystal's relaxation began in space group P-3m1 with 10 atoms in the primitive cell, and didn't keep that symmetry.", "Through its 6 Br, Li shares faces with 2 Ti. Through its 6 Br, Ti shares faces with 2 Li. That count leaves out Rb.", "The magnetic order is undecided, since the lowest states are too close to rank with confidence.", "The gap depends on the order: in r²SCAN+U+rVV10 and on the same k-points, another state, with opposed spins and no net moment, has a gap that is 0.23 eV wider.", "Occupations of the d shells' natural orbitals, out of 1 for each spin, with U = 1.4 eV on Ti: Ti, majority 0.99, 0.29, 0.26, 0.11, 0.10 and minority 0.25, 0.23, 0.09 × 2, 0.07.", "The electrons with a U may settle in several states, and this is the lowest that a search found in this cell. The orbitals with a U have less symmetry than the starting structure, and the atoms were free to follow.", "The band gap is direct, at the zone-boundary point k = (1, 0, −0.5). Both edges of the gap belong to the majority spin. Here k is in the reciprocal axes of the conventional cell."]}, "run_times": {"relaxation_and_ground_state": ["The learned potential PET-MAD, first guess at the structure, which DFT may not use (10 atoms): 11 s on 4 vCPUs (Intel Xeon).", "r²SCAN+U+rVV10 single point, 11 runs (10 atoms): from 8 s (30 k-points, light settings) to 33 s (30 k-points, spin-polarised, light settings) on 4 vCPUs, summing to 3.1 min.", "r²SCAN+U+rVV10 single point, 8 runs (spin-polarised): from 5 s (20 atoms, 18 k-points, light settings) to 25 s (20 atoms, 16 k-points, light settings) on 16 vCPUs, summing to 2.2 min.", "r²SCAN+U+rVV10 search for the lowest filling of the orbitals, 3 runs (10 atoms, 9 k-points, spin-polarised, light settings): 29 s to 4.5 min each on 4 vCPUs (Intel Xeon), summing to 6.8 min.", "r²SCAN+U+rVV10 relaxation, 4 runs (10 atoms, spin-polarised): from 8 s (36 k-points, 5 steps) to 46 s (30 k-points, 11 steps) on 16 vCPUs, summing to 98 s.", "r²SCAN+U+rVV10 single point with band energies, 3 runs (10 atoms, 144 k-points, spin-polarised): from 16 s (bands at 17 k-points) to 24 s (bands at 30 k-points) on 16 vCPUs, summing to 61 s.", "Together these used 2.0 vCPU-hours."]}}